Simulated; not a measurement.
{"material": "amorphous Dy₀.₇Zr₀.₃O₁.₄₁N₀.₁₆ on InSb", "family": "amorphous insulators on silicon, germanium and other cubic channels", "design": {"channel": "InSb", "host": "Dy", "guest": "Zr", "share": 0.3, "nitrogen": 0.1}, "what": "one cell of amorphous Dy₀.₇Zr₀.₃O₁.₄₁N₀.₁₆", "formula": "Dy28Zr12N6O57", "method": "Quenched from the melt with the learned potential PET-MAD, which also gave the vibrations, and relaxed with its cell in r²SCAN (our DFT code). The gap with vibrations is from one snapshot, so its difference from the gap at rest is noisy. A gap is at Γ. It passes over one filled level for every 20 anions, and up to as many empty ones that are spread over fewer than ten atoms. The optical permittivity is from r²SCAN in VASP.", "check_against_measurements": {"summary": "This method failed its check, against internal photoemission from one group on 12 channels and photoemission from seven groups on silicon. Between channels, a change in the insulator's conduction edge over the channel's valence edge was 0.68 eV off (root mean square), where 0.5 was allowed and predicting no change gives 0.70. A change of insulator was 0.69 eV off for electrons, against 0.64, and 0.87 for holes, against 0.92. Without silica, both were about twice as far off as predicting no change. Against internal photoemission, the conduction edges of insulators other than silica lay 0.5 eV too low on silicon, on average, and 0.5 eV too high on germanium. Barriers for holes were 0.7 eV too high on average, and Al₂O₃'s and HfO₂'s on silicon 0.9 to 2.3 eV too high. Nine of the alloy channels weren't compared, SiGe among them. The channel's gap, which the barrier for electrons subtracts, is unchecked, as are the density, the permittivity and the bonds.", "properties": {}}, "known_limit": "Where our DFT code holds a lanthanide's 4f shell in the core, it uses pslibrary's PAW files with an added f projector. That projector was set by agreement with VASP, so a repeat in VASP isn't wholly independent.", "caveats": ["The learned potential treated Dy as Y. DFT has Dy with its 4f shell in the core, so the edges leave out any 4f levels.", "By our own rule, a cell is partly crystallised if its cations' strongest Bragg peak is over half a perfect crystal's. Glassy ones have 0.15 to 0.4 of it, and some lie between.", "The hybrid's gaps of these glasses can miss those of real films by about 2 eV either way. Silica's is 9.9 eV against a measured 8.9 (Afanas'ev and Stesmans, 2000)."], "quench_ps": 13.8, "partly_crystallised": false, "density_g_cm3": 7.127, "optical_permittivity_zz": 4.069, "gap_ev": {"r2scan": 3.117, "hse06": 3.909, "dielectric_dependent_pbe0": 4.606, "dielectric_dependent_pbe0_with_vibrations": 4.584}, "cations": {"Dy": {"anions_around": 6.143, "median_bond_angstrom": 2.283}, "Zr": {"anions_around": 6.0, "median_bond_angstrom": 2.133}}, "largest_force_left_ev_angstrom": 0.047, "structure_from_learned_potential": {"lattice_angstrom": [[11.592, 0.0, 0.0], [0.0, 11.592, 0.0], [0.0, 0.0, 11.592]], "sites_fractional": [["O", 0.6584, 0.35, 0.274], ["O", 0.8037, 0.1868, 0.2392], ["O", 0.9977, 0.8094, 0.7504], ["Zr", 0.7688, 0.7758, 0.0518], ["O", 0.1946, 0.547, 0.4483], ["O", 0.2825, 0.3057, 0.5334], ["Dy", 0.9425, 0.074, 0.0178], ["O", 0.4308, 0.6953, 0.6351], ["O", 0.515, 0.2963, 0.0838], ["Dy", 0.1535, 0.0943, 0.2811], ["O", 0.1329, 0.9444, 0.1746], ["O", 0.2489, 0.9656, 0.748], ["Zr", 0.5717, 0.4885, 0.3482], ["Dy", 0.3317, 0.6848, 0.4642], ["O", 0.8597, 0.925, 0.1139], ["Dy", 0.3728, 0.2821, 0.3741], ["O", 0.0417, 0.3818, 0.9445], ["Dy", 0.7107, 0.2957, 0.0957], ["O", 0.0959, 0.1429, 0.6269], ["Dy", 0.2849, 0.1261, 0.6112], ["Dy", 0.1149, 0.3729, 0.5021], ["Zr", 0.4092, 0.955, 0.4034], ["Zr", 0.206, 0.5842, 0.0691], ["N", 0.3712, 0.8026, 0.3214], ["O", 0.609, 0.0498, 0.1434], ["Dy", 0.1366, 0.7857, 0.8688], ["O", 0.7352, 0.3698, 0.6933], ["O", 0.4173, 0.4408, 0.2817], ["Zr", 0.2716, 0.8324, 0.1787], ["O", 0.435, 0.0947, 0.9848], ["Dy", 0.9881, 0.8329, 0.2344], ["O", 0.4883, 0.9011, 0.8326], ["Dy", 0.4496, 0.7596, 0.9546], ["O", 0.9665, 0.4532, 0.3822], ["Zr", 0.0892, 0.5792, 0.3136], ["N", 0.3164, 0.4524, 0.971], ["O", 0.9741, 0.9911, 0.3493], ["Dy", 0.6645, 0.9901, 0.5915], ["Dy", 0.8168, 0.7687, 0.7631], ["O", 0.7642, 0.8825, 0.9071], ["Dy", 0.0764, 0.2864, 0.7933], ["Dy", 0.39, 0.5488, 0.786], ["Dy", 0.8107, 0.5949, 0.2762], ["Zr", 0.5565, 0.3062, 0.6687], ["O", 0.782, 0.6421, 0.9179], ["Dy", 0.4695, 0.4914, 0.0967], ["N", 0.1165, 0.4709, 0.1713], ["O", 0.5783, 0.9111, 0.3754], ["Zr", 0.3868, 0.8615, 0.6878], ["Dy", 0.6127, 0.6493, 0.5804], ["Dy", 0.9276, 0.5156, 0.0058], ["Dy", 0.2625, 0.0247, 0.927], ["O", 0.7384, 0.0703, 0.436], ["O", 0.5117, 0.1555, 0.333], ["O", 0.7457, 0.1437, 0.9786], ["O", 0.0309, 0.1995, 0.1493], ["O", 0.7659, 0.5922, 0.6921], ["O", 0.5323, 0.5879, 0.9026], ["O", 0.2225, 0.2091, 0.9081], ["O", 0.8592, 0.0057, 0.6343], ["O", 0.5725, 0.3479, 0.8462], ["N", 0.6184, 0.5736, 0.2041], ["O", 0.2881, 0.8533, 0.002], ["O", 0.8323, 0.2828, 0.455], ["O", 0.0775, 0.9655, 0.9262], ["O", 0.51, 0.6387, 0.4198], ["Dy", 0.6152, 0.9974, 0.9583], ["O", 0.3099, 0.7164, 0.8163], ["O", 0.086, 0.633, 0.9563], ["Zr", 0.6817, 0.5022, 0.8257], ["Zr", 0.4566, 0.1306, 0.1614], ["O", 0.7217, 0.5435, 0.4466], ["O", 0.7435, 0.7862, 0.2466], ["O", 0.3014, 0.8583, 0.5311], ["O", 0.8961, 0.674, 0.1194], ["O", 0.0086, 0.3988, 0.6485], ["O", 0.5407, 0.494, 0.6813], ["O", 0.4622, 0.9947, 0.5886], ["O", 0.2886, 0.093, 0.4252], ["O", 0.8579, 0.4213, 0.1641], ["O", 0.6448, 0.1537, 0.694], ["Dy", 0.7797, 0.2274, 0.8145], ["Dy", 0.1686, 0.3149, 0.0691], ["O", 0.9586, 0.6874, 0.3539], ["O", 0.7782, 0.3996, 0.9324], ["O", 0.3579, 0.9996, 0.2197], ["N", 0.1519, 0.7067, 0.2053], ["Dy", 0.8439, 0.4505, 0.5639], ["O", 0.291, 0.2231, 0.203], ["Dy", 0.4113, 0.2756, 0.9134], ["Dy", 0.7359, 0.98, 0.267], ["Zr", 0.6745, 0.2296, 0.3898], ["Dy", 0.9284, 0.1053, 0.4872], ["N", 0.9513, 0.1566, 0.8402], ["O", 0.557, 0.3278, 0.4864], ["O", 0.4041, 0.2414, 0.7232], ["O", 0.3743, 0.6653, 0.1091], ["Dy", 0.0165, 0.0058, 0.7389], ["O", 0.0574, 0.2307, 0.3845], ["O", 0.5933, 0.8226, 0.0636], ["Zr", 0.9354, 0.3046, 0.2734], ["Dy", 0.55, 0.7524, 0.2559], ["O", 0.6764, 0.8125, 0.6418]]}, "structure_after_r2scan": {"lattice_angstrom": [[11.493, -0.08, -0.032], [-0.08, 11.554, 0.165], [-0.032, 0.165, 11.654]], "sites_fractional": [["O", 0.6551, 0.3518, 0.2778], ["O", 0.818, 0.1973, 0.2652], ["O", 0.002, 0.8124, 0.7512], ["Zr", 0.7679, 0.779, 0.0476], ["O", 0.1912, 0.5358, 0.4538], ["O", 0.2869, 0.3062, 0.5303], ["Dy", 0.9574, 0.0653, 0.0103], ["O", 0.4305, 0.6953, 0.6305], ["O", 0.5219, 0.2989, 0.0806], ["Dy", 0.1694, 0.0959, 0.2711], ["O", 0.1224, 0.9347, 0.1954], ["O", 0.248, 0.9667, 0.7332], ["Zr", 0.5676, 0.4898, 0.3509], ["Dy", 0.3257, 0.6822, 0.4625], ["O", 0.8617, 0.9199, 0.104], ["Dy", 0.3751, 0.282, 0.3733], ["O", 0.0336, 0.3767, 0.9394], ["Dy", 0.7151, 0.2844, 0.1062], ["O", 0.1061, 0.1605, 0.625], ["Dy", 0.2952, 0.128, 0.6078], ["Dy", 0.1081, 0.3456, 0.5083], ["Zr", 0.4118, 0.9564, 0.3998], ["Zr", 0.2069, 0.5767, 0.0798], ["N", 0.3649, 0.8045, 0.32], ["O", 0.6232, 0.0722, 0.1431], ["Dy", 0.1399, 0.784, 0.8699], ["O", 0.7306, 0.3795, 0.706], ["O", 0.4143, 0.4427, 0.2763], ["Zr", 0.2632, 0.8302, 0.1808], ["O", 0.4435, 0.1, 0.9872], ["Dy", 0.9724, 0.8204, 0.2407], ["O", 0.4713, 0.9198, 0.8357], ["Dy", 0.4485, 0.7664, 0.9536], ["O", 0.9649, 0.4305, 0.3833], ["Zr", 0.0848, 0.5663, 0.3222], ["N", 0.3117, 0.4499, 0.9831], ["O", 0.9199, 0.9655, 0.3487], ["Dy", 0.6656, 0.0045, 0.6171], ["Dy", 0.818, 0.7769, 0.7582], ["O", 0.7581, 0.8857, 0.8991], ["Dy", 0.0845, 0.2854, 0.7909], ["Dy", 0.4018, 0.5549, 0.7781], ["Dy", 0.8056, 0.5818, 0.2685], ["Zr", 0.5579, 0.3152, 0.674], ["O", 0.7879, 0.646, 0.9124], ["Dy", 0.4739, 0.4889, 0.0979], ["N", 0.1049, 0.4531, 0.1763], ["O", 0.5745, 0.9054, 0.3597], ["Zr", 0.3879, 0.8604, 0.6817], ["Dy", 0.6155, 0.6584, 0.5709], ["Dy", 0.9263, 0.5159, 0.0032], ["Dy", 0.2856, 0.0198, 0.9088], ["O", 0.7207, 0.0655, 0.4446], ["O", 0.5099, 0.1526, 0.3341], ["O", 0.766, 0.1464, 0.9833], ["O", 0.0412, 0.1896, 0.1409], ["O", 0.7685, 0.6016, 0.686], ["O", 0.5377, 0.6086, 0.891], ["O", 0.2264, 0.2042, 0.9073], ["O", 0.8635, 0.0012, 0.6327], ["O", 0.5437, 0.3861, 0.8401], ["N", 0.6152, 0.5749, 0.2059], ["O", 0.2857, 0.8545, 0.0045], ["O", 0.81, 0.2727, 0.5024], ["O", 0.0908, 0.9635, 0.9202], ["O", 0.504, 0.639, 0.4156], ["Dy", 0.6222, 0.0105, 0.9585], ["O", 0.3146, 0.7229, 0.8122], ["O", 0.0915, 0.6291, 0.9638], ["Zr", 0.6837, 0.5136, 0.8243], ["Zr", 0.4608, 0.1335, 0.1626], ["O", 0.7199, 0.5426, 0.4447], ["O", 0.745, 0.7813, 0.2415], ["O", 0.3031, 0.858, 0.5276], ["O", 0.8934, 0.6713, 0.1176], ["O", 0.0073, 0.3984, 0.6511], ["O", 0.5419, 0.5023, 0.6618], ["O", 0.4661, 0.9989, 0.5823], ["O", 0.2912, 0.0954, 0.4218], ["O", 0.8536, 0.4192, 0.1582], ["O", 0.6447, 0.1578, 0.7309], ["Dy", 0.7954, 0.2383, 0.8225], ["Dy", 0.1724, 0.3122, 0.0579], ["O", 0.9523, 0.6692, 0.3593], ["O", 0.7668, 0.4024, 0.937], ["O", 0.3522, 0.0028, 0.2145], ["N", 0.152, 0.6923, 0.2122], ["Dy", 0.8423, 0.4512, 0.5683], ["O", 0.2967, 0.2262, 0.1969], ["Dy", 0.4104, 0.28, 0.9161], ["Dy", 0.7376, 0.9746, 0.2742], ["Zr", 0.6757, 0.2318, 0.3984], ["Dy", 0.9116, 0.0983, 0.4744], ["N", 0.9611, 0.1512, 0.8335], ["O", 0.5489, 0.3223, 0.4913], ["O", 0.4079, 0.2364, 0.7272], ["O", 0.3779, 0.6657, 0.1096], ["Dy", 0.0282, 0.0084, 0.7317], ["O", 0.0547, 0.212, 0.3785], ["O", 0.5925, 0.8348, 0.0626], ["Zr", 0.9613, 0.3097, 0.2529], ["Dy", 0.5435, 0.7528, 0.2483], ["O", 0.6642, 0.8215, 0.6493]]}, "run_times": ["r²SCAN and HSE06 on the channel's crystal in our DFT code (8 atoms): 59 s on 16 vCPUs (AMD EPYC).", "melt, quench and vibrations of the glass with PET-MAD, 6 runs (103 atoms): 1,175 to 1,328 s each on 4 vCPUs (Intel Xeon).", "r²SCAN relaxation of the glass in our DFT code, 6 runs (103 atoms): 231 to 883 s each on 16 vCPUs (AMD EPYC, Intel Xeon).", "levels of the glass in our DFT code, once with HSE06 and twice with dielectric-dependent PBE0, 6 runs (103 atoms): 333 to 841 s each on 16 vCPUs (AMD EPYC, Intel Xeon).", "melt and quench of the insulator on the channel with PET-MAD, 10 runs (272 atoms): 705 to 1,383 s each on 16 vCPUs (AMD EPYC, Intel Xeon).", "r²SCAN relaxation of the stack in our DFT code, 10 runs (272 atoms): 564 to 2,180 s each on 16 vCPUs (Intel Xeon)."]}